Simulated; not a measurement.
{"formula": "Ca5FeO6", "space_group": "C2/m", "property": "refractive index and optical absorption", "method": {"name": "r²SCAN+U by independent particles, moved to HSE06's gap, without excitons, local fields, phonons or spin–orbit coupling", "program": "dft", "known_error": "We have no test on magnets, and in our tests on 54 other crystals with direct gaps over 1.2 eV, it missed the refractive index measured below the gap by 3% on average."}, "notes": ["Those differ slightly, which adds to the error of any difference between the runs, and can by itself fail a check.", "In a magnet one shift for all transitions is crude, and those within an ion's own shell, which colour many such crystals, are missing.", "The onsets share the error of HSE06's gap. In our tests on 44 magnetic insulators of 3d metals, HSE06 missed the measured gap, mostly an edge of absorption, by 0.7 eV on average, and was usually too wide.", "The remaining notes are on the crystal's structure and ground state.", "In our tests on oxides, the gap in r²SCAN with a U missed measured ones by 0.5 eV on average, and was about as often too wide as too narrow.", "r²SCAN+U can choose the wrong magnetic order, or give one to a crystal that really has none."], "caution": "The crystal's structure or ground state is in some doubt; see the notes after the results.", "structure": {"cell": {"a": 5.752, "b": 10.073, "c": 5.743, "beta": 108.51}, "sites": [["Ca", "2a", 0, 0, 0], ["Ca", "4g", 0, 0.335, 0], ["Ca", "4h", 0, 0.1695, 0.5], ["Fe", "2d", 0, 0.5, 0.5], ["O", "4i", 0.2674, 0, 0.7313], ["O", "8j", 0.2484, 0.1646, 0.2476]], "relaxed_in": "r²SCAN+U (U = 2.5 eV on Fe)", "starting_structure": "a calculated one from the Alexandria database"}, "values": {"refractive_index_at_long_wavelengths": 1.9, "electronic_permittivity": 3.62, "refractive_index_at_589_nm": 1.94, "birefringence_at_long_wavelengths": 0.007, "birefringence_at_589_nm": 0.008, "abbe_number": 33, "onset_of_direct_absorption_at_1_per_μm_eV": 4.53, "onset_above_band_gap_eV": 1.11, "onset_of_direct_absorption_at_10_per_μm_eV": 5.2, "direct_absorption_at_589_nm_per_μm": 0, "efficiency_of_an_ideal_solar_cell_0.5_μm_thick_by_direct_absorption_percent": 0.0}, "ground_state": {"method": "r²SCAN+U", "program": "dft", "energy_above_hull_meV_per_atom": 34, "magnetic_order": "antiferromagnetic", "kind_of_order_is_decided_in_this_method": false}, "notes_on_the_results": {"notes": ["Every transition is moved up by 0.50 eV, which makes the least direct gap 3.46 eV, as in HSE06. The band gap in HSE06 is 3.42 eV, and without phonons nothing is absorbed between the two.", "The transition across r²SCAN+U's least direct gap is forbidden or nearly so: its Kane energy 2|p|²/m is under 0.01 eV. The first transition at that point whose mean Kane energy is 1 eV or more lies 1.65 eV higher.", "Direct absorption that is under 1 per μm, but can still matter in a thick piece, begins at the least direct gap of 3.46 eV.", "The polarisations' onsets lie close together: their spread, from where one reaches 1 per μm to where all do, is 0.06 eV.", "Up to 10 eV, the mean ε₂, smoothed by 0.1 eV, has a peak of 3.9 at 7.5 eV.", "The remaining notes are on the crystal's structure and ground state.", "The lowest calculated mixture of competing phases rests on the fitted energy of Fe, with which that metal's compounds are usually off by 0.1 eV for each of its atoms, and seldom by over 0.3. Alloys and other metal-rich compounds of Fe are left out in r²SCAN+U, and one of them might lower the mixture.", "The magnetic order is undecided, since the lowest states are too close to rank with confidence.", "The gap depends on the order: in r²SCAN+U and on the same k-points, another state, with a net moment of 4.0 μB per formula unit, has a gap that is 0.25 eV narrower."]}, "run_times": {"this_property": ["HSE06 single point with band energies (24 atoms, 24 k-points, bands at 3 k-points, spin-polarised): 73 s on 16 vCPUs (AMD EPYC).", "PBEsol+U single point, 2 runs (24 atoms, 12 k-points, spin-polarised): 7 to 13 s each on 4 vCPUs (AMD EPYC).", "PBEsol+U search for the lowest filling of the orbitals (24 atoms, 12 k-points, spin-polarised, light settings): 44 s on 4 vCPUs (AMD EPYC).", "HSE06 single point with band energies (24 atoms, 24 k-points, bands at 3 k-points, spin-polarised): 4.5 min on 16 vCPUs (AMD EPYC).", "r²SCAN+U single point with independent-particle optics, 2 runs (24 atoms, 147 k-points, spin-polarised): 70 s (1 k-point for the optics, 98 empty bands) and 45 min (130 empty bands, k·p interpolation between the k-points) on 16 vCPUs (AMD EPYC).", "Together these used 14 vCPU-hours."]}}